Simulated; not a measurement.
{"formula": "LiCdF4", "space_group": "P-1", "property": "refractive index and optical absorption", "method": {"name": "r²SCAN by independent particles, moved to HSE06's gap, without excitons, local fields, phonons or spin–orbit coupling", "program": "dft", "known_error": "We have no test on magnets, and in our tests on 54 other crystals with direct gaps over 1.2 eV, it missed the refractive index measured below the gap by 3% on average."}, "notes": ["The onsets share the error of HSE06's gap. We have no test on such magnets, and in our tests on 44 magnetic insulators of 3d metals HSE06 missed the measured gap by 0.7 eV on average.", "Coordinates of k are in the reciprocal axes of the conventional cell.", "The remaining notes are on the crystal's structure and ground state.", "Where the moments lie on non-metals, the gap in r²SCAN can be far narrower than a hybrid functional's.", "r²SCAN can choose the wrong magnetic order, or give one to a crystal that really has none."], "caution": "Some of these results are doubtful; see the notes after them.", "structure": {"cell": {"a": 5.243, "b": 5.503, "c": 6.048, "alpha": 115.5, "beta": 108.82, "gamma": 96.65}, "sites": [["Li", "2i", 0.1381, 0.3971, 0.3127], ["Cd", "2i", 0.3358, 0.1481, 0.7613], ["F", "2i", 0.0175, 0.7239, 0.4569], ["F", "2i", 0.2295, 0.8819, 0.9564], ["F", "2i", 0.3475, 0.4783, 0.1434], ["F", "2i", 0.3628, 0.1229, 0.3528]], "relaxed_in": "r²SCAN", "starting_structure": "a calculated one from the Alexandria database"}, "values": {"refractive_index_at_long_wavelengths": 1.74, "electronic_permittivity": 3.12, "refractive_index_at_589_nm": 1.89, "refractive_index_at_589_nm_by_polarisation": {"at 11° from a": 1.52, "at 17° from b": 1.56, "nearly perpendicular to the ab plane": 2.58}, "birefringence_at_long_wavelengths": 0.712, "birefringence_at_589_nm": 1.053, "abbe_number": 4.3, "onset_of_direct_absorption_at_1_per_μm_eV": 2.87, "onset_above_band_gap_eV": 0.08, "onset_of_direct_absorption_at_10_per_μm_eV": 2.96, "direct_absorption_at_589_nm_per_μm": 0, "efficiency_of_an_ideal_solar_cell_0.5_μm_thick_by_direct_absorption_percent": 6.0}, "ground_state": {"method": "r²SCAN", "program": "dft", "energy_above_hull_meV_per_atom": 93, "magnetic_order": "ferromagnetic", "kind_of_order_is_decided_in_this_method": false}, "notes_on_the_results": {"notes": ["Every transition is moved up by 1.59 eV, which makes the least direct gap 2.87 eV, as in HSE06. The band gap in HSE06 is 2.79 eV, and without phonons nothing is absorbed between the two.", "The transition across r²SCAN's least direct gap, at the zone-boundary point k = (0.5, 0, 0), is weak: its Kane energy 2|p|²/m is 0.26 eV, as a mean over polarisations. No transition at that point up to 3.0 eV higher has a mean Kane energy of 1 eV. But absorption is strong just above that gap, so the transition across the least direct gap doesn't describe the edge.", "Some polarisation reaches 1 per μm at 2.87 eV, and at 2.96 eV all of them do, a spread of 0.10 eV. The first polarisation lies at 49° from c and the last at 17° from a, 87° apart.", "Up to 10 eV, the mean ε₂, smoothed by 0.1 eV, has peaks of 6.8 at 3.1 eV, 2.6 at 4.0 eV and 1.2 at 4.9 eV.", "The mean indices, the absorption, its onsets and the efficiency are from n and k averaged over the three principal polarisations, whose permittivities are the eigenvalues of the complex tensor. The electronic permittivity is the mean of those eigenvalues in the static limit, and so needn't be the mean index squared.", "Sunlight (AM1.5G) offers 3.2 mA/cm² above the band gap of 2.79 eV, of which a film 500 nm thick on a mirror, with no reflection at its front, absorbs 2.6 by direct transitions. With only the radiative loss of a perfect absorber with that gap, a film's efficiency would be 6.0%. That is as uncertain as the absorption near the edge.", "The shift exceeds the gap that it corrects, so the strength of the absorption near the edge is uncertain. Where that absorption is strong, the index is uncertain too, even at long wavelengths. In a magnet one shift for all transitions is crude, and those within an ion's own shell, which colour many such crystals, are missing.", "The remaining notes are on the crystal's structure and ground state.", "The magnetic order is undecided, since the lowest states are too close to rank with confidence.", "The gap depends on the order: in r²SCAN and on the same k-points, another state, with opposed spins and no net moment, has a gap that is 0.11 eV wider."]}, "run_times": {"this_property": ["HSE06 single point with band energies (12 atoms, 4×4×4 k-mesh, bands at 4 k-points, spin-polarised): 30 s on 16 vCPUs (Intel Xeon).", "r²SCAN single point with independent-particle optics (12 atoms, 288 k-points, 72-point k-mesh for the optics, 85 bands, k·p interpolation between the k-points, spin-polarised): 45 s on 16 vCPUs (Intel Xeon).", "r²SCAN single point with independent-particle optics (12 atoms, 288 k-points, 1 k-point for the optics, 16 empty bands, spin-polarised): 38 s on 16 vCPUs (Intel Xeon).", "Together these used 30 vCPU-minutes."]}}